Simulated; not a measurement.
{"formula": "AgCrSnS3", "space_group": "Cmcm", "property": "relaxed structure and formation energy", "method": {"name": "r²SCAN", "program": "dft", "known_error": "On compounds other than oxides and halides in our tests, it missed measured formation enthalpies by 0.06 eV per atom and volumes by 1.6% on average. Its competing phases and elements may have used one too. Put on one zero, their energies agreed within 0.13 meV per atom in nine of ten, but about one magnetic run in fifty ended in another state."}, "notes": ["A learned potential took the relaxation's first steps, and DFT finished it. No distortion of lower symmetry was looked for, except any that an order of spins or orbitals brings, so the crystal may be unstable against one.", "The values with spin–orbit coupling rest on a further run, with no atom moved and the spins started along c. All the others leave it out.", "The hull is built from a list of measured and predicted phases of these elements, in the same method. Most of those were relaxed by a learned potential and then loosely by DFT, which in a few left the potential's cell as it was.", "In our tests the cohesive energies of 22 transition metals missed by 0.4 eV per atom on average, and a compound carries its elements' errors in proportion.", "A label such as S1 counts that element's sites, in the structure's order.", "Our list of phases has no other structure of this formula, so none was compared.", "r²SCAN can choose the wrong magnetic order, or give one to a crystal that really has none."], "caution": "Some of these results are doubtful; see the notes after them.", "structure": {"cell": {"a": 3.58, "b": 14.704, "c": 9.624}, "sites": [["Ag", "4c", 0, 0.3169, 0.25], ["Cr", "4a", 0, 0, 0], ["Sn", "4c", 0, 0.6626, 0.25], ["S", "4c", 0, 0.0376, 0.25], ["S", "8f", 0, 0.3903, 0.0219]], "relaxed_in": "r²SCAN", "before_relaxation": {"source": "a calculated one from the Open Quantum Materials Database", "space_group": "Cmcm", "cell": {"a": 3.597, "b": 14.603, "c": 9.669}, "sites": [["Ag", "4c", 0, 0.3194, 0.25], ["Cr", "4a", 0, 0, 0], ["Sn", "4c", 0, 0.6639, 0.25], ["S", "4c", 0, 0.0363, 0.25], ["S", "8f", 0, 0.3911, 0.0207]]}}, "values": {"formation_energy_eV_per_atom": -0.605, "energy_above_hull_meV_per_atom": 54, "cohesive_energy_eV_per_atom": 3.68, "band_gap_eV": 0.61, "gap_is_direct": false, "least_direct_gap_eV": 0.83, "density_g_per_cm3": 4.91, "volume_Å3_per_atom": 21.11, "magnetic_order": "antiferromagnetic", "kind_of_order_is_decided_in_this_method": true, "net_moment_μB_per_formula_unit": 0.0, "formation_energy_with_spin_orbit_eV_per_atom": -0.601, "band_gap_with_spin_orbit_eV": 0.59, "dimensions_of_bonding": 3, "is_polar": false, "nearest_neighbours_Å": {"Cr–S": 2.42, "Ag–S": 2.45, "Sn–S": 2.57}, "neighbours": {"Ag": "2 S at 2.45 Å (128° apart) and 2 Sn at 2.89 Å", "Cr": "6 S (4 at 2.42 and 2 at 2.47 Å) [CrS₆ octahedron, angles 84 to 96°]", "Sn": "4 S (2 at 2.57 and 2 at 2.73 Å) and 2 Ag at 2.89 Å [SnS₄, all to one side, with angles of 78, 88 and 147°]", "S1": "2 Cr at 2.47 Å and 2 Sn at 2.57 Å", "S2": "2 Cr at 2.42 Å, 1 Ag at 2.45 Å and 1 Sn at 2.73 Å"}, "shortest_distances_of_other_pairs_Å": {"Ag–Ag": 3.58, "Cr–Cr": 3.58, "Sn–Sn": 3.58, "Cr–Sn": 3.84}, "lowest_mixture_of_other_formulas": [{"formula": "AgCrSnS4", "space_group": "Imma", "share_of_atoms": 0.389, "formation_energy_eV_per_atom": -0.67, "structure_is_from": "the Materials Project"}, {"formula": "Cr2S3", "space_group": "R-3", "share_of_atoms": 0.278, "formation_energy_eV_per_atom": -1.044, "structure_is_from": "the Materials Project"}, {"formula": "SnS", "space_group": "Pnma", "share_of_atoms": 0.222, "formation_energy_eV_per_atom": -0.488, "structure_is_from": "the Materials Project"}, {"formula": "Ag", "share_of_atoms": 0.111}], "energy_above_that_mixture_meV_per_atom": 54}, "notes_on_the_results": {"notes": ["Through its 6 S, Cr shares edges with 2 Cr and 4 Sn, and corners with 2 Cr (Cr–S–Cr 154°). Through its 4 S, Sn shares edges with 4 Cr, and corners with 2 Sn (Sn–S–Sn 88°). That count leaves out Ag.", "The formation energy is relative to fcc Ag, antiferromagnetic bcc Cr, grey Sn and orthorhombic S₈.", "In rougher runs, whose k-points may differ, another magnetic order lies only 3.5 meV per Cr above the one that is given, and has a gap in r²SCAN that is about 0.4 eV narrower.", "The band gap is indirect, from a point near k = (0.11, 1, 0) to the zone-boundary point k = (0.5, 0.5, 0). The least direct gap lies at a point near k = (0.52, 0.02, 0.5). Here k is in the reciprocal axes of the conventional cell.", "Without a U, the gap in r²SCAN of a compound with moments on an open d shell can be several times too narrow."]}, "run_times": {"relaxation_and_ground_state": ["The learned potential PET-OMat, first guess at the structure, which DFT may not use (12 atoms): 13 s on 4 vCPUs (AMD EPYC).", "r²SCAN single point, 5 runs (12 atoms): from 12 s (80 k-points, light settings) to 26 s (144 k-points, spin-polarised, light settings) on 4 vCPUs (AMD EPYC), summing to 95 s.", "r²SCAN single point, 10 runs (spin-polarised): from 11 s (12 atoms, 192 k-points) to 39 s (48 atoms, 36 k-points, light settings) on 16 vCPUs (AMD EPYC), summing to 3.0 min.", "r²SCAN relaxation (12 atoms, 80 k-points, spin-polarised, 7 steps): 20 s on 16 vCPUs (AMD EPYC).", "r²SCAN single point with band energies, 4 runs (12 atoms, spin-polarised): from 9 s (81 k-points, bands at 14 k-points) to 28 s (192 k-points, bands at 157 k-points) on 16 vCPUs (AMD EPYC), summing to 77 s.", "r²SCAN+SOC single point with band energies (12 atoms, 81 k-points, bands at 14 k-points): 86 s on 16 vCPUs (AMD EPYC).", "Together these used 1.7 vCPU-hours."]}}